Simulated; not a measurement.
{"formula": "AgScCl4", "space_group": "C2/m", "property": "orbital make-up of the electronic states", "method": {"name": "r²SCAN+rVV10, with Löwdin's projections of the states", "program": "our DFT code", "known_error": "In our tests on 61 crystals, our DFT code and VASP agreed within 0.05 eV on a centre and 1 point on a share nine times in ten, but another choice of orbitals often changes a share by 10 to 60% of itself, and typically moves a centre by 0.1 eV, or by 0.3 for an early metal's d and 0.7 for a metal's p."}, "notes": ["Our DFT code projects the states on free atoms' orbitals, made orthogonal by Löwdin's method, and our own script averages over energy, so counts and shares are approximate.", "A shell's centre is the mean energy of the middle 80% of its filled states, over all its element's atoms, and its marks are the means around their 10% and 90% points. Its count includes its share of the bonds, so a formally empty shell has one too.", "Energies are from the valence-band top, and states are counted down to −12 eV, or −17 for Sc 3d and Cl 3p. A shell may have gaps between its marks, so its centre is a mean and needn't be a level. Weight in a distant band can pull a mark far out, and the centre too.", "The shares of the highest filled and the lowest empty state are means over any states that are degenerate with them. Those within 0.3 eV can differ, since a flatter band nearby can outweigh that state.", "The rest of the states lies in shells that aren't named, such as most elements' outer s, or in no orbital, as between the atoms. Most metals' empty p shells aren't projected on, so their neighbours' counts and shares take in part of that weight.", "The d shell of Sc is wide enough to take in part of the neighbours' states, so its weight in the filled states can be too high.", "The remaining notes are on the crystal's structure and ground state.", "r²SCAN+rVV10 puts Cu's and Ag's filled d levels too high, so such a compound's gap is typically 1 to 2 eV too narrow, and can close."], "structure": {"cell": {"a": 13.132, "b": 3.73, "c": 6.973, "beta": 121.66}, "sites": [["Ag", "2a", 0, 0, 0], ["Sc", "2d", 0, 0.5, 0.5], ["Cl", "4i", 0.1322, 0, 0.5062], ["Cl", "4i", 0.3863, 0, 0.0873]], "relaxed_in": "r²SCAN+rVV10", "starting_structure": "a calculated one from the Alexandria database"}, "values": {"filled_shells": {"Ag 4d": {"electrons_per_atom": 9.9, "centre_eV": -1.95, "lower_mark_eV": -3.7, "upper_mark_eV": -0.6}, "Sc 3d": {"electrons_per_atom": 1.5, "centre_eV": null, "lower_mark_eV": null, "upper_mark_eV": -2.1}, "Cl 3p": {"electrons_per_atom": 5.5, "centre_eV": -3.26, "lower_mark_eV": -4.5, "upper_mark_eV": -1.4}}, "shares_within_0.3_eV_of_the_valence_band_top_percent": {"Ag 4d": 50, "Cl 3p": 45, "Sc 3d": 3, "the rest": 1}, "shares_within_0.3_eV_of_the_conduction_band_bottom_percent": {"Sc 3d": 88, "Cl 3p": 7, "the rest": 5}, "shares_of_the_highest_filled_state_percent": {"Cl 3p": 55, "Ag 4d": 44, "the rest": 1}, "shares_of_the_lowest_empty_state_percent": {"Sc 3d": 89, "Cl 3p": 5, "the rest": 6}}, "ground_state": {"method": "r²SCAN+rVV10", "program": "our DFT code", "energy_above_hull_meV_per_atom": 39, "magnetic_order": "none"}, "notes_on_the_results": {"notes": ["Part of Sc 3d lies far down, among the s bands, which pull its lower mark down to −12.3 eV, and can pull its centre too, which comes out at −4.25 eV, so neither is given as a value."]}, "run_times": {"this_property": ["Our DFT code, r²SCAN+rVV10 single point with density of states (6 atoms, 7×7×7 k-mesh, 16×16×16 k-mesh for the density of states): 62 s on 16 vCPUs (Intel Xeon)."]}}